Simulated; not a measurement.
{"step": "AlHCl* → AlH* + Cl*", "face": "Ni₂Al₃(10-11)", "about": "Part of a network of reactions for the thermal atomic layer deposition of Ni2Al3 on itself. The slab was cut from the crystal at rev-vdW-DF2's lattice (a = 4.023, c = 4.895 Å), and is 8.5 Å thick, with its lowest 56% of atoms held and Al outermost. In rev-vdW-DF2 it had the lowest surface energy of 27 endings of 9 low-index faces that aren't polar, each in its smallest cell, at chemical potentials midway between those of the film's equilibria with its two neighbouring solids. In rev-vdW-DF2's tests of this slab with Cl, CO and an adatom, a finer k-mesh than the energies' moved an energy of adsorption by up to 0.01 eV (0.9%), a wider cell (where the site was the same) by 0.01 eV (0.9%), and more held layers by 0.04 eV (2.9%), where the percentages are of those energies' mean size.", "method": "Plane-wave PAW DFT in our DFT code. rev-vdW-DF2 made the structures and vibrations, from starts that learned potentials proposed, and r²SCAN+rVV10, optB88-vdW and RPBE are single points on those structures. optB88-vdW is close kin to rev-vdW-DF2, so their agreement shows little, and RPBE has no dispersion, so it binds large fragments too weakly. A star marks what is adsorbed. Each fragment is alone in its cell on a clean face, where a film that grows is crowded and rough. Energies are electronic, with no zero-point energy unless they say so. The slab is Al60Ni30, with its lowest 50 atoms held, in a cell of 1.21 nm² by 25 Å, with a dipole correction. Its k-mesh is 2×2 shifted for structures and 3×3 for energies, which are extrapolated from a Gaussian smearing of 0.2 eV. Each energy had a search for lower electronic states. rev-vdW-DF2's also tested for a magnet, and the other methods have spin only where it found one. Wavenumbers are with the slab held still, so by the reduced mass the stretch of a bond to one of its atoms is too low, by up to about half where that atom is much the lighter. Reactants and products are each at their lowest found, and apart, from runs that aren't among those timed here. Atoms count as bonded within 1.22 times the sum of their covalent radii plus 0.1 Å, and hollows of different stacking aren't told apart.", "search": "The learned potential PET-MAD began 18 scans and 40 guesses with the bonds half made, and refined the lowest, which it also tried at 24 other places. Another learned potential climbed from 32 copies of the lowest tops. DFT tried 3 of the lowest paths, and a lower one may exist. Moves between sites and conformers are taken to be faster than the step. One calculator jumped between all these structures, which is the likely cause of any warning on its trajectory's energy.", "known_errors": ["Against 15 barriers of small molecules on Ru, Rh, Ir and NiAl, derived from measurements (three are those of functionals that match molecular beams, one of them RPBE), the mean absolute error was 0.41 eV (46% of the mean size) in rev-vdW-DF2, 0.50 (55%) in r²SCAN+rVV10, 0.35 (39%) in optB88-vdW and 0.16 (18%) in RPBE. On average rev-vdW-DF2 put the 7 from the gas 0.56 eV (77%) too low, the 5 splittings on the surface 0.29 eV (31%) too low and the 3 recombinations 0.28 eV (22%) too high. In rev-vdW-DF2, 29 differences between them of over 0.2 eV (0.87 on average) were 58% off, and 86% had the right sign. So rev-vdW-DF2 missed our pass mark (0.2 eV and 25%, with differences under 50% off and 85% right in sign). RPBE met it. Trends between faces are barely tested. No measured case had a halogen, a precursor or a large ligand, or was on Mo or a silicide.", "In all 26 whole reactions that were checked against tabulated enthalpies (of metal halides, carbonyls and RuO₄), all four methods put the way from the gaseous precursor to the film too far uphill, by a mean 1.6 to 1.9 eV a molecule (47% to 57% of the mean size). Their spread doesn't show this error, and how it's shared among the steps is unknown.", "A random 162 steps were searched again on PET-MAD alone, about three times as hard and from another seed. In rev-vdW-DF2 its top was over 0.1 eV lower (about 14% of a typical barrier) in 24, and that much higher in 11. Only 10 of the lower ones were converged saddles that lead to the products, and those were at most 0.5 eV lower.", "As a test of the program alone, VASP made r²SCAN+rVV10 single points on the same structures for 1099 steps of smaller fragments without spin. Its barriers differed from our DFT code's by a mean 0.004 eV (0.6% of their mean size), and by at most 0.03."], "outcome": "The top is a saddle that was converged on DFT's forces, with a negative curvature along its mode. DFT relaxations from its two sides gave the structures before and after it. Those could stop at 0.05 eV/Å, so either may be a shelf and no true minimum.", "top_above_the_reactants_eV": {"rev-vdW-DF2": 0.23, "r²SCAN+rVV10": 0.28, "optB88-vdW": 0.21, "RPBE": 0.39, "range": "0.18 eV, 65% of their mean size (0.07 eV without RPBE)"}, "reaction_energy_eV": {"rev-vdW-DF2": -0.32, "r²SCAN+rVV10": -0.34, "optB88-vdW": -0.34, "RPBE": -0.19, "range": "0.15 eV, 50% of their mean size (0.02 eV without RPBE)", "signs": "agree"}, "rates": {"about": "By transition-state theory, at kT/h over the highest in free energy of the top and the two sides, with no tunnelling, diffusion or count of equivalent paths. Where two fragments meet, a constant is per site, and is to be multiplied by both coverages. The adsorbate's atoms vibrate harmonically on a rigid slab, with imaginary modes and those under 50 cm⁻¹ raised to that, which understates the entropy of what is loosely bound.", "°C": [200, 300, 400], "forward": {"rev-vdW-DF2_zero_point_change_to_the_top_eV": -0.03, "rev-vdW-DF2_prefactor_over_the_top_at_300_°C_per_s": "1.6e+12", "log10_rate_constant_per_s": {"rev-vdW-DF2": [10.0, 10.4, 10.7], "r²SCAN+rVV10": [9.5, 10.0, 10.4], "optB88-vdW": [10.2, 10.6, 10.9], "RPBE": [8.3, 9.0, 9.5], "range": [1.9, 1.6, 1.4], "range_without_RPBE": [0.7, 0.6, 0.5]}}, "backward": {"rev-vdW-DF2_zero_point_change_to_the_top_eV": 0.0, "rev-vdW-DF2_prefactor_over_the_top_at_300_°C_per_s": "3.9e+12", "log10_rate_constant_per_s": {"rev-vdW-DF2": [6.8, 7.8, 8.5], "r²SCAN+rVV10": [6.0, 7.2, 8.0], "optB88-vdW": [6.8, 7.8, 8.5], "RPBE": [6.4, 7.5, 8.3], "range": [0.8, 0.6, 0.5], "range_without_RPBE": [0.8, 0.6, 0.5]}}}, "in_rev-vdW-DF2": {"apart": {"AlHCl*": "Al to 4 Al; H to 1 Al", "AlH*": "Al to 4 Al", "Cl*": "Cl to 2 Al"}, "along_the_path": {"before": {"eV_against_the_top_on_the_structures_mesh": -0.02, "parting_Al1–Cl2_Å": 2.44, "bonded": "Al to 4 Al; Cl to 1 Al"}, "top": {"eV_against_the_top_on_the_structures_mesh": 0.0, "parting_Al1–Cl2_Å": 2.76, "bonded": "Al to 4 Al; Cl to 1 Al"}, "after": {"eV_against_the_top_on_the_structures_mesh": -0.35, "parting_Al1–Cl2_Å": 4.31, "bonded": "Al to 4 Al; Cl to 1 Al"}}, "at_the_top": {"bonds_to_the_slab_Å": {"Al1–Al(s)": [2.6, 2.68, 2.68, 2.79], "Cl2–Al(s)": [2.27]}, "own_bonds_Å": {"Al1–Cl2": 2.76, "Al1–H3": 1.59}, "bader_charge_e": -0.52, "bader_charges_e": {"Al1": 1.02, "Cl2": -0.86, "H3": -0.68}, "work_function_eV": {"clean": 3.87, "with_it": 4.51}, "largest_move_of_a_slab_atom_Å": 0.35, "wavenumbers_cm-1": "49i 60 148 156 245 257 308 508 1856", "structure_Å": "Al1 0.00 0.00 1.96; Cl2 1.40 2.35 2.37; H3 -0.09 -0.16 3.54; Al(s) -1.56 1.09 0.07; Al(s) 1.70 -0.86 0.07; Al(s) 1.11 1.85 0.18; Al(s) -0.97 -1.62 0.16"}}, "run_times": ["a search for a fragment's poses with the learned potential PET-MAD (93 atoms): 164 s on 16 vCPUs (AMD EPYC).", "a search for a step's saddles with the learned potential PET-MAD (93 atoms): 1,080 s on 16 vCPUs (AMD EPYC).", "rev-vdW-DF2 search for a saddle and its ends in our DFT code, with the learned potential PET-MAD choosing the steps, 2 runs (93 atoms): 961 to 1,343 s each on 16 vCPUs (AMD EPYC, Intel Xeon).", "rev-vdW-DF2 relaxation of a slab in our DFT code (90 atoms): 31 s on 16 vCPUs (AMD EPYC).", "rev-vdW-DF2 single point on a slab in our DFT code, with a search for lower electronic states, 3 runs (90 to 93 atoms): 43 to 718 s each on 16 vCPUs (Intel Xeon).", "r²SCAN+rVV10 single point on a slab in our DFT code, with a search for lower electronic states, 2 runs (90 to 93 atoms): 135 to 162 s each on 16 vCPUs (AMD EPYC).", "optB88-vdW single point on a slab in our DFT code, with a search for lower electronic states, 2 runs (90 to 93 atoms): 32 to 51 s each on 16 vCPUs (AMD EPYC).", "RPBE single point on a slab in our DFT code, with a search for lower electronic states, 2 runs (90 to 93 atoms): 42 to 47 s each on 16 vCPUs (AMD EPYC, Intel Xeon).", "searches for saddles and their ends with a learned potential, and not DFT (93 atoms): 19 s on one shared H100.", "rev-vdW-DF2 force constants of an adsorbate by finite differences in our DFT code (93 atoms): 229 s on 16 vCPUs (AMD EPYC)."]}